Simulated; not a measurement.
{"formula": "Rb6CaBr8", "space_group": "R-3", "property": "band gap", "method": {"name": "HSE06, without phonons or spin–orbit coupling, but for the values that name the coupling", "program": "dft"}, "notes": ["The change that spin–orbit coupling makes to the gap is from HSE06 made self-consistent with it.", "Coordinates of k are in the reciprocal axes of the conventional cell."], "values": {"band_gap_eV": 5.39, "gap_type": "direct", "valence_top_at": "Γ", "conduction_bottom_at": "Γ", "least_direct_gap_eV": 5.39, "band_gap_with_spin_orbit_eV": 5.22, "least_direct_gap_with_spin_orbit_eV": 5.22}, "structure": {"cell": {"a": 9.901, "c": 19.779}, "sites": [["Rb", "18f", 0.0172, 0.4071, 0.9193], ["Ca", "3a", 0, 0, 0], ["Br", "6c", 0, 0, 0.3436], ["Br", "18f", 0.0084, 0.2458, 0.0832]], "relaxed_in": "r²SCAN+rVV10", "starting_structure": "a calculated one from the Alexandria database"}, "ground_state": {"method": "r²SCAN+rVV10", "program": "dft", "energy_above_hull_meV_per_atom": 26, "band_gap_eV": 4.72, "magnetic_order": "none"}, "notes_on_the_results": {"notes": ["The valence bands are as high at a point near k = (0.27, −0.2, 0.47), to within 0.01 eV."], "on_the_method": {"known_error": "In our tests on ten ionic halides to which it gave 4 to 6 eV, HSE06 was 1.1 to 2.6 eV narrower than the measured band gap."}}, "run_times": {"this_property": ["HSE06 single point with band energies, 2 runs (15 atoms): 34 s (16 k-points, bands at 3 k-points) and 40 s (9 k-points, bands at 4 k-points) on 16 vCPUs (Intel Xeon).", "r²SCAN+SOC single point with band energies (15 atoms, 16 k-points, with a search for the band edges over many further k-points): 21 s on 16 vCPUs (Intel Xeon).", "HSE06+SOC single point with band energies (15 atoms, 9 k-points, bands at 1 k-point): 99 s on 32 vCPUs (Intel Xeon).", "r²SCAN single point, 2 runs (15 atoms): 12 s (3×3×3 k-mesh) and 27 s (80 k-points) on 4 vCPUs (Intel Xeon).", "r²SCAN single point with band energies (15 atoms, 3×3×3 k-mesh, bands at 44 k-points): 8 s on 16 vCPUs (AMD EPYC).", "r²SCAN single point with band energies (15 atoms, 3×3×3 k-mesh, bands at 18 k-points): 26 s on 4 vCPUs (Intel Xeon).", "Together these used 85 vCPU-minutes."]}}